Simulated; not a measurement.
{"formula": "DyAgTe2", "space_group": "P-42_1m", "property": "electronic permittivity and Born charges", "method": {"name": "HSE06 perturbation theory, with the ions held, on the structure from r²SCAN+rVV10", "program": "our DFT code", "known_error": "In our tests of HSE06 on 19 crystals without moments, the electronic permittivity was typically 2% from the measured one, and at worst 35% too low, but no tested crystal had 4f in the core."}, "notes": ["The indices and the reflectance, at normal incidence, hold well below the gap and above the vibrations, and the polarisability is by Clausius and Mossotti's relation. A single permittivity is a mean over directions, and the single index and the reflectance follow from the mean electronic permittivity. The principal indices are listed lowest first, and the birefringence is their spread.", "Tensors have x along a and y in the plane of a and b, and a Born tensor is that of the atom at its site's listed position, with a row for each direction of the field.", "The structure's stability wasn't tested in HSE06.", "The values leave out spin–orbit coupling.", "The remaining notes are on the crystal's structure and ground state.", "Dy is calculated as trivalent, with its 4f electrons held in the core, so their moment and levels are left out. Its PAW file is pslibrary's, regenerated with an added f projector that was set by agreement with VASP.", "r²SCAN+rVV10 puts Cu's and Ag's filled d levels too high, so such a compound's gap is typically 0.6 to 1.1 eV too narrow, and can close.", "The ground state's values with spin–orbit coupling are our DFT code's without it, plus the changes that VASP finds in r²SCAN, since our DFT code can't add it with our PAW files that hold 4f electrons in the core."], "caution": "Some of these results are doubtful; see the notes after them.", "structure": {"cell": {"a": 7.088, "c": 4.623}, "sites": [["Ag", "2a", 0, 0, 0], ["Dy", "2c", 0, 0.5, 0.1953], ["Te", "4e", 0.203, 0.703, 0.7096]], "relaxed_in": "r²SCAN+rVV10", "starting_structure": "a calculated one from the Materials Project"}, "values": {"electronic_permittivity": 9.27, "refractive_index": 3.04, "principal_refractive_indices": [2.958, 3.087, 3.087], "birefringence": 0.129, "reflectance_below_the_gap": 0.256, "electronic_polarisability_Å3_per_formula_unit": 20.3, "electronic_permittivity_tensor": [[9.53, 0, 0], [0, 9.53, 0], [0, 0, 8.75]], "born_charges_e": [{"site": "Ag", "mean": 0.97, "tensor": [[1.1, 0.09, 0], [-0.09, 1.1, 0], [0, 0, 0.72]]}, {"site": "Dy", "mean": 4.29, "tensor": [[4.22, -0.33, 0], [-0.33, 4.22, 0], [0, 0, 4.45]]}, {"site": "Te", "mean": -2.63, "tensor": [[-2.66, -0.93, -0.09], [-0.93, -2.66, -0.09], [0.02, 0.02, -2.59]]}]}, "ground_state": {"method": "r²SCAN+rVV10", "program": "our DFT code", "energy_above_hull_meV_per_atom": 0, "magnetic_order_without_4f_moments": "none"}, "notes_on_the_results": {"notes": ["Our DFT code puts the error of ε∞ from its k-points at 0.18, or 1.9% of its mean, which is within the 5% that we allow.", "Where the gap without exact exchange is narrow or closed, as it is here, HSE06's electronic permittivity can be far off.", "The remaining notes are on the crystal's structure and ground state.", "Learned potentials relaxed some other structures of this formula and put them higher, and DFT didn't calculate them, so one may still be lower."]}, "run_times": {"this_property": ["Our DFT code, HSE06 single point (8 atoms, 45 k-points): 44 s on 16 vCPUs (AMD EPYC).", "Our DFT code, HSE06 DFPT permittivity and Born charges with their ground state (8 atoms, 45 k-points, 640-point k-mesh for the field's response in a reduced basis, 12-point k-mesh for the exact exchange in that response): 11 min on 32 vCPUs (AMD EPYC).", "Together these used 6.1 vCPU-hours."]}}